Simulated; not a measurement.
{"material": "I-4 Ni₃P(100) on Fm-3m TaN(100)", "family": "joints between two conductors", "design": {"substrate": "TaN Fm-3m", "film": "Ni3P", "fit": 1}, "method": "One abrupt interface between two stoichiometric slabs in vacuum, at 0 K, with the film strained to the substrate. Indices are on the axes of each space group's standard setting. Each crystal was relaxed beforehand in r²SCAN+rVV10 in VASP. The learned potential PET-MAD ranked its faces and endings, and with D3 chose the arrangement, and but for magnetic metals and some other magnets set the film's thinning and inner displacements and each slab's far face, which DFT holds as they are. r²SCAN+rVV10 in our DFT code (PAW, 480 eV, dipole correction) relaxed up to 6 Å on each side of the interface, and the same atoms of each slab alone, for up to three pairs of endings. The values are those of the pair with the highest work of separation less the cost of its two cuts, which is the potential's less what the bare slabs gain in DFT.", "check_against_measurements": {"summary": "The works were compared with published values for 30 pairs. The 6 pairs of solid elements, whose values rest on estimated surface energies, were 0.27 J/m² off (root mean square), but the 24 of a metal on a carbide, nitride or boride, mostly measured as liquid drops and then raised by 28% (the median by which the solid metals' calculated surface energies exceed their liquids' measured surface tensions), were 1.3 J/m² too high on average, and their differences hardly beat predicting none (1.15 against 1.26 J/m²). The work functions of 41 faces, nearly all of elements, were 0.31 eV off, and 0.11 eV too low on average. Works between other compounds, and the distance, are unchecked. About a fifth of the library was added after this comparison: most of its magnets, ordered alloys and semimetals, every crystal of over 24 atoms, and those with Pr, Nd or a noble gas.", "properties": {"work of separation": {"bar": "missed, with an error in a change of 1.18 J/m², against a bar of 0.45 and 1.44 for predicting no change", "least_change_taken_as_resolved": "1.45 J/m²"}, "contact potential": {"bar": "missed, with an error in a change of 0.41 eV, against a bar of 0.30 and 0.82 for predicting no change", "least_change_taken_as_resolved": "0.45 eV"}}}, "warnings": ["Nothing tests how far the two crystals would react in time, or whether this interface could be grown. Other faces, endings or oxygen contents can give very different values."], "substrate": {"formula": "TaN", "space_group": "Fm-3m", "lattice_lengths_A": [4.389, 4.389, 4.389], "face": "(100)", "cells_in_the_ending": 1, "outer_planes_before_relaxing": "TaN, TaN at 2.2 Å", "on_the_relaxed_bare_face": "each element's outermost atom lies at a depth of 0.0 Å for N and 0.4 Å for Ta", "bare_work_function_eV": 3.09}, "film": {"formula": "Ni3P", "space_group": "I-4", "lattice_lengths_A": [8.844, 8.844, 4.317], "face": "(100)", "cells_in_the_ending": 1, "outer_planes_before_relaxing": "Ni, NiP at 0.4 Å, Ni at 0.7 Å, NiP at 1.3 Å (the cut goes through a plane of Ni₂, and leaves it partly filled, with Ni)", "on_the_relaxed_bare_face": "each element's outermost atom lies at a depth of 0.0 Å for Ni and 0.2 Å for P", "note": "The lattice lengths are the unstrained crystal's, and the bare levels the strained film's.", "bare_work_function_eV": 4.78}, "fit": "1 cell of Ni₃P(100) on 4 of TaN(100), with [001] along [001], in 38.5 Å² and 96 atoms; the film is strained by +1.7% and −0.8% in the plane and −0.3% along its normal", "values": {"work_of_separation_J_per_m2": 3.31, "shortest_distance_across_A": 1.91, "contact_potential_eV": 1.69}, "standard_errors": {}, "definitions": {"work_of_separation_J_per_m2": "The energy to part the interface into two relaxed slabs, with the film still strained.", "shortest_distance_across_A": "The shortest distance between an atom of the substrate and one of the film.", "contact_potential_eV": "The film's work function less the substrate's, on the bare faces that join."}, "search": ["the learned potential PET-MAD, with D3's dispersion, relaxed 30 placings of 3 pairs of endings, and has a work of separation of 3.21 J/m² for this one", "TaN ends, before relaxing and in one cell of its face, in TaN, TaN at 2.2 Å", "Ni₃P ends, before relaxing and in one cell of its face, in Ni, NiP at 0.4 Å, Ni at 0.7 Å, NiP at 1.3 Å (the cut goes through a plane of Ni₂, and leaves it partly filled, with Ni)"], "other_endings": ["in the same DFT with Ni₃P ending in NiP, Ni at 0.4 Å, Ni₂ at 0.8 Å, Ni at 1.2 Å, which ranks 0.29 J/m² behind: contact potential +1.74 eV and work of separation 2.93 J/m², with a bare work function of 4.84 eV for Ni₃P and Ni–N nearest across (its joined cell's furthest atom, of Ta, moved 0.62 Å)", "in the same DFT with Ni₃P ending in Ni₂, NiP at 0.7 Å, NiP at 1.3 Å, Ni₂ at 1.9 Å (the cut goes through a plane of Ni₃, and leaves it partly filled, with Ni₂), which ranks 0.37 J/m² behind: contact potential +1.65 eV and work of separation 2.92 J/m², with a bare work function of 4.74 eV for Ni₃P and Ni–N nearest across (its joined cell's furthest atom, of Ta, moved 0.95 Å)"], "bonding": "shortest distance across 1.91 Å (Ni–N, the film's atom first); contacts within 1.17 times their covalent radii and 0.7 Å of both atoms' shortest: Ni–N 5.2 per nm² at 1.91–2.01 Å, P–Ta 13.0 per nm² at 2.50–3.16 Å, Ni–Ta 23.4 per nm² at 2.53–3.07 Å", "structure": {"cell_A": [[3.103, 3.103, 0.0], [-6.206, 6.206, 0.0], [0.0, 0.0, 40.32]], "symbols": "Ta N Ta N Ta N Ta N Ta N Ta N Ta N Ta N Ta N Ta N Ta N Ta N Ta N Ta N Ta N Ta N Ta N Ta N Ta N Ta N Ta N Ta N Ta N Ta N Ni Ni P Ni Ni P Ni Ni Ni Ni P Ni Ni P Ni Ni Ni Ni P Ni Ni P Ni Ni Ni Ni P Ni Ni P Ni Ni Ni Ni P Ni Ni P Ni Ni Ni Ni P Ni Ni P Ni Ni", "substrate_atoms": 48, "positions_from_the_learned_potential_A": [[-1.83, 4.55, 7.81], [-0.28, 6.11, 7.45], [-0.24, 6.13, 9.73], [-1.79, 4.58, 9.98], [-1.84, 4.57, 12.2], [-0.3, 6.11, 11.99], [-0.05, 6.13, 14.3], [-1.84, 4.83, 14.3], [-1.73, 4.48, 16.42], [-0.34, 6.2, 16.6], [-0.4, 6.25, 18.86], [-1.74, 4.52, 18.52], [-1.83, 7.65, 7.81], [-3.38, 6.11, 7.45], [-3.34, 6.13, 9.73], [-1.79, 7.68, 9.98], [-1.84, 7.67, 12.2], [-3.4, 6.11, 11.99], [-3.38, 6.35, 14.27], [-1.58, 7.67, 14.25], [-1.92, 7.78, 16.34], [-3.31, 6.06, 16.49], [-3.37, 6.19, 18.73], [-1.87, 7.82, 18.39], [1.27, 1.45, 7.81], [2.83, 3.0, 7.45], [2.87, 3.02, 9.73], [1.31, 1.48, 9.98], [1.26, 1.46, 12.2], [2.8, 3.01, 11.99], [3.0, 3.01, 14.25], [1.22, 1.69, 14.31], [1.34, 1.44, 16.45], [2.79, 3.11, 16.49], [2.92, 2.97, 19.33], [1.33, 1.46, 18.59], [1.27, 4.55, 7.81], [-0.28, 3.0, 7.45], [-0.24, 3.02, 9.73], [1.31, 4.58, 9.98], [1.26, 4.57, 12.2], [-0.3, 3.01, 11.99], [-0.31, 3.21, 14.28], [1.48, 4.53, 14.34], [1.26, 4.65, 16.51], [-0.18, 2.98, 16.62], [-0.1, 2.96, 19.13], [1.39, 4.55, 18.65], [-2.1, 3.65, 32.87], [-1.34, 7.43, 32.54], [-0.66, 5.24, 32.59], [0.56, 2.14, 32.26], [1.3, 4.67, 31.77], [-4.78, 6.36, 31.97], [-2.61, 5.58, 31.48], [-3.35, 7.97, 31.21], [-0.81, 3.66, 30.86], [-0.35, 6.38, 30.6], [1.22, 3.07, 30.37], [0.11, 0.98, 30.2], [-4.37, 5.55, 29.73], [-2.33, 6.66, 29.59], [1.02, 5.03, 29.24], [-1.82, 4.62, 28.96], [-3.72, 8.27, 28.77], [0.1, 2.76, 28.48], [-5.38, 6.8, 28.09], [-0.78, 6.76, 28.03], [-3.32, 6.19, 27.51], [-0.15, 4.68, 27.46], [1.99, 3.95, 27.05], [-1.78, 3.25, 26.77], [-2.38, 8.28, 26.56], [1.16, 1.76, 26.26], [-3.45, 4.62, 26.0], [-1.43, 5.67, 25.86], [0.26, 3.98, 25.31], [-0.8, 1.97, 25.16], [-3.65, 6.58, 24.93], [2.85, 3.04, 24.61], [-2.17, 3.61, 24.39], [-1.47, 7.43, 24.09], [-0.71, 5.24, 23.73], [0.78, 2.12, 23.66], [1.34, 4.61, 23.11], [-4.83, 6.28, 23.13], [-2.64, 5.53, 22.78], [-3.39, 7.96, 22.31], [-0.78, 3.6, 22.18], [-0.37, 6.35, 21.89], [1.21, 3.03, 21.46], [0.15, 1.08, 21.5], [-4.36, 5.52, 21.09], [-2.32, 6.67, 20.91], [1.07, 5.02, 20.53], [-1.97, 4.54, 20.4]], "relaxed_positions_A": [[-1.83, 4.55, 7.81], [-0.28, 6.11, 7.45], [-0.24, 6.13, 9.73], [-1.79, 4.58, 9.98], [-1.84, 4.57, 12.2], [-0.3, 6.11, 11.99], [-0.1, 6.11, 14.42], [-1.88, 4.81, 14.3], [-1.82, 4.44, 16.41], [-0.4, 6.16, 16.62], [-0.44, 6.21, 18.83], [-1.75, 4.5, 18.53], [-1.83, 7.65, 7.81], [-3.38, 6.11, 7.45], [-3.34, 6.13, 9.73], [-1.79, 7.68, 9.98], [-1.84, 7.67, 12.2], [-3.4, 6.11, 11.99], [-3.4, 6.33, 14.24], [-1.6, 7.66, 14.24], [-1.94, 7.77, 16.33], [-3.33, 6.08, 16.46], [-3.39, 6.16, 18.67], [-1.91, 7.79, 18.39], [1.27, 1.45, 7.81], [2.83, 3.0, 7.45], [2.87, 3.02, 9.73], [1.31, 1.48, 9.98], [1.26, 1.46, 12.2], [2.8, 3.01, 11.99], [2.84, 2.85, 14.26], [1.04, 1.53, 14.29], [1.32, 1.43, 16.4], [2.75, 3.08, 16.5], [2.89, 2.97, 19.24], [1.25, 1.47, 18.55], [1.27, 4.55, 7.81], [-0.28, 3.0, 7.45], [-0.24, 3.02, 9.73], [1.31, 4.58, 9.98], [1.26, 4.57, 12.2], [-0.3, 3.01, 11.99], [-0.48, 3.07, 14.19], [1.31, 4.38, 14.33], [1.22, 4.67, 16.47], [-0.23, 3.0, 16.5], [-0.13, 2.94, 19.22], [1.36, 4.51, 18.63], [-2.16, 3.6, 32.88], [-1.4, 7.38, 32.54], [-0.72, 5.2, 32.59], [0.5, 2.09, 32.26], [1.23, 4.62, 31.78], [-4.84, 6.31, 31.97], [-2.68, 5.53, 31.49], [-3.41, 7.92, 31.22], [-0.87, 3.61, 30.87], [-0.42, 6.33, 30.6], [1.16, 3.02, 30.37], [0.05, 0.94, 30.2], [-4.43, 5.5, 29.73], [-2.39, 6.61, 29.59], [0.95, 4.99, 29.24], [-1.88, 4.58, 28.96], [-3.78, 8.22, 28.77], [0.03, 2.71, 28.48], [-5.45, 6.76, 28.09], [-0.84, 6.71, 28.03], [-3.39, 6.15, 27.51], [-0.21, 4.63, 27.47], [1.93, 3.9, 27.06], [-1.84, 3.2, 26.77], [-2.45, 8.23, 26.57], [1.1, 1.71, 26.27], [-3.51, 4.57, 26.0], [-1.49, 5.63, 25.87], [0.21, 3.94, 25.3], [-0.84, 1.93, 25.15], [-3.72, 6.53, 24.93], [2.78, 3.0, 24.6], [-2.24, 3.56, 24.38], [-1.55, 7.38, 24.1], [-0.78, 5.17, 23.71], [0.72, 2.06, 23.65], [1.28, 4.57, 23.09], [-4.89, 6.23, 23.12], [-2.71, 5.48, 22.76], [-3.46, 7.92, 22.3], [-0.81, 3.54, 22.12], [-0.44, 6.32, 21.9], [1.19, 3.0, 21.42], [0.1, 1.05, 21.46], [-4.43, 5.52, 21.05], [-2.37, 6.66, 20.9], [1.02, 5.03, 20.54], [-2.1, 4.52, 20.41]], "largest_force_eV_per_A": 0.036}, "run_times": ["structure search with the learned potential PET-MAD and D3 (96 atoms): 255 s on 16 vCPUs (AMD EPYC).", "r²SCAN+rVV10 relaxation of a slab in our DFT code, 9 runs (48 to 96 atoms): 59 to 816 s each on 16 vCPUs (AMD EPYC).", "r²SCAN+rVV10 single point of a slab in our DFT code, 7 runs (48 to 96 atoms): 44 to 249 s each on 16 vCPUs (AMD EPYC, Intel Xeon)."]}